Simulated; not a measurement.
{"series": "Capture at the (+2/+1) level of Si on a cation's site, in several hosts", "what_changes": "the host", "about": "These values are gathered from the members' own records, and the series may have further members that aren't given here. A pair of members is compared in the methods that have both. The methods disagree on it if two put it in opposite orders, each by more than any stated margin, and it's otherwise too close to tell if one is within that margin. Signs are counted likewise. A percentage is null where the mean size is within the margin. Agreement between methods doesn't show that they're right.", "quantities": [{"quantity": "the level above the valence band, in eV", "methods_and_checks": ["DFT, in supercells of 120 to 224 sites, with the screened hybrid HSE06, r²SCAN with 1/ε∞ of exact exchange (DD-r²SCAN), the middle-range hybrid HISS and plain r²SCAN. Each has its own band edges and its own curves, along the line between the two charges' minima. A small v is a vacancy. HSE06's levels passed their lab check, missing 55 measured ones, mostly in Si, Ge and GaN, by 0.13 eV on average (10% of the gap), while HISS's and r²SCAN's failed it. HSE06's differences within a host missed by 0.14 eV, nearly their own mean size, its only three in oxides were about 0.4 eV too shallow, and no gate oxide or silicon nitride was checked."], "members": [{"member": "Si_Y in bixbyite Y₂O₃", "note": "It lies on site 2 of Y's 2 kinds (6 O at a mean 2.28 Å in the crystal). Its own record has further notes.", "HSE06": 0.69, "DD-r²SCAN": 1.45, "HISS": 1.23, "r²SCAN": 0.03}, {"member": "Si_Hf in hafnon, HfSiO₄", "note": "Its own record has further notes. It's outside the gap in r²SCAN. The search for starts, in HSE06 or r²SCAN, met a state well under its own lowest Si_Hf(+2), at this charge or another, in which the host had rearranged further or another defect had formed. That state wasn't taken as a start. The search for starts, in HSE06 or r²SCAN, met a state well under its own lowest Si_Hf(+1), at this charge or another, in which the host had rearranged further or another defect had formed. That state wasn't taken as a start.", "HSE06": 0.39, "DD-r²SCAN": 1.16, "HISS": 0.93, "r²SCAN": -0.31}], "agreement": {"margin": 0.03, "all methods": {"on_each_member's_sign": {"agree": 0, "disagree": 1, "too_close_to_tell": 1}, "on_each_pair's_order": {"agree": 1, "disagree": 0}}, "DD-r²SCAN against HSE06": {"on_each_member's_sign": {"agree": 2, "disagree": 0}, "on_each_pair's_order": {"agree": 1, "disagree": 0}, "mean_difference": 0.765, "mean_absolute_difference_as_percent_of_the_mean_size": 141.7, "mean_absolute_difference_in_changes_between_members_as_percent_of_their_mean_size": 3.3}, "HISS against HSE06": {"on_each_member's_sign": {"agree": 2, "disagree": 0}, "on_each_pair's_order": {"agree": 1, "disagree": 0}, "mean_difference": 0.54, "mean_absolute_difference_as_percent_of_the_mean_size": 100.0, "mean_absolute_difference_in_changes_between_members_as_percent_of_their_mean_size": 0.0}, "r²SCAN against HSE06": {"on_each_member's_sign": {"agree": 0, "disagree": 1, "too_close_to_tell": 1}, "on_each_pair's_order": {"agree": 1, "disagree": 0}, "mean_difference": -0.68, "mean_absolute_difference_as_percent_of_the_mean_size": 125.9, "mean_absolute_difference_in_changes_between_members_as_percent_of_their_mean_size": 13.3}}}, {"quantity": "the mean of the two charges' relaxation energies, in eV", "methods_and_checks": ["DFT, in supercells of 120 to 224 sites, with the screened hybrid HSE06, r²SCAN with 1/ε∞ of exact exchange (DD-r²SCAN), the middle-range hybrid HISS and plain r²SCAN. Each has its own band edges and its own curves, along the line between the two charges' minima. A small v is a vacancy. These missed their lab check: 20 in HSE06, mostly in GaN, were too large by 0.17 eV on average (53% of their mean), as an offset and not a factor, though changes within a host were good to 28%."], "members": [{"member": "Si_Y in bixbyite Y₂O₃", "note": "It lies on site 2 of Y's 2 kinds (6 O at a mean 2.28 Å in the crystal). Its own record has further notes. r²SCAN's rests on an extended curve.", "HSE06": 1.18, "DD-r²SCAN": 1.35, "HISS": 1.4, "r²SCAN": 0.91}, {"member": "Si_Hf in hafnon, HfSiO₄", "note": "Its own record has further notes. r²SCAN's rests on an extended curve.", "HSE06": 0.97, "DD-r²SCAN": 1.27, "HISS": 1.37}]}, {"quantity": "the classical barrier to capturing a hole, in eV, where the level is in the gap and the curves give one under 2.5", "methods_and_checks": ["DFT, in supercells of 120 to 224 sites, with the screened hybrid HSE06, r²SCAN with 1/ε∞ of exact exchange (DD-r²SCAN), the middle-range hybrid HISS and plain r²SCAN. Each has its own band edges and its own curves, along the line between the two charges' minima. A small v is a vacancy. These missed their lab check: half of 16 in HSE06 were 0.12 to 2.3 eV where the measured activation energy is under 0.09, so a high one doesn't show that the real capture is slow."], "members": [{"member": "Si_Y in bixbyite Y₂O₃", "note": "It lies on site 2 of Y's 2 kinds (6 O at a mean 2.28 Å in the crystal). Its own record has further notes. HSE06's, DD-r²SCAN's and r²SCAN's rest on an extended curve.", "HSE06": 0.05, "DD-r²SCAN": 0.0, "HISS": 0.0}, {"member": "Si_Hf in hafnon, HfSiO₄", "note": "Its own record has further notes. In DD-r²SCAN the carrier moves to other atoms on the way to the valence band, and the curves follow it.", "HSE06": 0.09, "DD-r²SCAN": 0.0, "HISS": 0.03}]}]}